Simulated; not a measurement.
{"formula": "Ce2Pd2In", "space_group": "P4/mbm", "property": "Bader charges", "method": {"name": "r²SCAN, with Bader's analysis of the density", "program": "our DFT code", "known_error": "In our tests on over 100 crystals, our DFT code's and VASP's mean charges of an element differed by 0.01 e in the median, and by about 0.3 e at most, in perchlorates, where our DFT code's match a calculation with all the electrons."}, "notes": ["A Bader charge is not an oxidation state: in a salt it's usually smaller, and in an alloy it also counts how the atoms share the space.", "Our own script averages the atoms' charges, and gives any maximum of the density on a bond between two like atoms of a non-metal or metalloid to those atoms.", "Electrons between the atoms, as in an electride, count as an atom's unless the density has a maximum there.", "The remaining notes are on the crystal's structure and ground state.", "r²SCAN leaves the 4f electron of trivalent Ce at the Fermi level, which can make an insulator a metal. A partly filled 4f shell has several states in r²SCAN, and a calculation can end in one that is up to 0.1 eV per atom above the lowest.", "r²SCAN can give a metal moments that are too large, or that the real one lacks, and can choose the wrong order."], "caution": "The crystal's structure or ground state is in some doubt; see the notes after the results.", "values": {"mean_charges_e": {"Ce": 1.42, "Pd": -1.18, "In": -0.47}, "mean_basin_volumes_Å3": {"Ce": 21.1, "Pd": 23.9, "In": 27.8}}, "structure": {"cell": {"a": 7.807, "c": 3.867}, "sites": [["Ce", "4g", 0.1751, 0.6751, 0], ["Pd", "4h", 0.3705, 0.8705, 0.5], ["In", "2b", 0, 0, 0.5]], "relaxed_in": "r²SCAN", "starting_structure": "a calculated one from the Materials Project"}, "ground_state": {"method": "r²SCAN", "program": "our DFT code", "energy_above_hull_meV_per_atom": 23, "magnetic_order": "ferromagnetic", "kind_of_order_is_decided_in_this_method": false}, "notes_on_the_results": {"notes": ["The remaining notes are on the crystal's structure and ground state.", "The crystal lies 23 meV per atom above another structure of this formula, one from the Materials Project in space group P4/mbm, which starts out like this one and relaxes to a lower minimum.", "The magnetic order is undecided, since the runs disagree on how the lowest states rank.", "The magnetic order is in doubt, since the runs that ranked the orders may have filled the orbitals differently.", "An earlier run with moments ended about 24 meV per atom below the ground state that is given, in a state of the electrons that the final runs didn't find again. So the crystal's energy is probably too high by about that, and the differences between its magnetic orders are in doubt."]}, "run_times": {"this_property": ["Our DFT code, r²SCAN single point with Bader charges (10 atoms, 400 k-points, spin-polarised): 2.5 min on 16 vCPUs (AMD EPYC)."]}}